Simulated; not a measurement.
{"formula": "Mg3Zn", "space_group": "Cmcm", "property": "electric field gradients and quadrupole couplings", "method": {"name": "r²SCAN", "program": "dft", "known_error": "In our tests on 74 crystals, 83 quadrupole couplings of various elements lay typically 10% from the measured ones, and within 25% four times in five, though small ones can be far off."}, "notes": ["The gradients are for atoms at rest. Vzz is the tensor's principal value of largest size. A coupling is the size of eQVzz/h, for the isotope's tabulated quadrupole moment Q (Stone, IAEA, INDC(NDS)-0833, 2021). A site's number counts its element's sites in the structure's order."], "caution": "Some of these results are doubtful; see the notes after them.", "structure": {"cell": {"a": 3.22, "b": 10.95, "c": 9.059}, "sites": [["Mg", "4c", 0, 0.0396, 0.25], ["Mg", "8f", 0, 0.3643, 0.0348], ["Zn", "4c", 0, 0.7552, 0.25]], "relaxed_in": "r²SCAN", "starting_structure": "a calculated one from the Alexandria database"}, "values": {"sites": {"Mg1": {"Vzz_1e21_V_per_m2": 0.38, "asymmetry": 0.53, "isotope": "25Mg", "quadrupole_coupling_size_MHz": 1.84, "highest_NQR_line_MHz": 0.525}, "Mg2": {"Vzz_1e21_V_per_m2": -0.26, "asymmetry": 0.28, "isotope": "25Mg", "quadrupole_coupling_size_MHz": 1.27, "highest_NQR_line_MHz": 0.374}, "Zn": {"Vzz_1e21_V_per_m2": -3.47, "asymmetry": 0.76, "Vzz_axis": "along c", "isotope": "67Zn", "quadrupole_coupling_size_MHz": 10.2, "highest_NQR_line_MHz": 2.81}}}, "ground_state": {"method": "r²SCAN", "program": "dft", "energy_above_hull_meV_per_atom": 10, "magnetic_order": "none"}, "notes_on_the_results": {"notes": ["At Mg1 and Mg2, a coarser mesh of k-points may change the gradient by up to a quarter, or by 0.04 × 10²¹ V/m² where it is small.", "The remaining notes are on the crystal's structure and ground state.", "The crystal's relaxation moved far from the starting structure.", "Learned potentials relaxed some other structures of this formula and put them higher, and DFT didn't calculate them, so one may still be lower."]}, "run_times": {"this_property": ["r²SCAN single point with electric field gradients, 2 runs (8 atoms): 9 s (1,176 k-points) and 14 s (2,880 k-points) on 16 vCPUs (AMD EPYC)."]}}